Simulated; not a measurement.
{"material": "P6₃/mmc Cr₂AlC(10-10) on P4/mmm Ba₂Nb₅O₉(001)", "family": "joints between two conductors", "design": {"substrate": "Ba2Nb5O9", "film": "Cr2AlC", "fit": 1}, "method": "One abrupt interface between two stoichiometric slabs in vacuum, at 0 K, with the film strained to the substrate. Indices are on the axes of each space group's standard setting. Each crystal was relaxed beforehand in r²SCAN+rVV10 in VASP. The learned potential PET-MAD ranked its faces and endings, and with D3 chose the arrangement, and but for magnetic metals and some other magnets set the film's thinning and inner displacements and each slab's far face, which DFT holds as they are. r²SCAN+rVV10 in our DFT code (PAW, 480 eV, dipole correction) relaxed up to 6 Å on each side of the interface, and the same atoms of each slab alone, for up to three pairs of endings. The values are those of the pair with the highest work of separation less the cost of its two cuts, which is the potential's less what the bare slabs gain in DFT.", "check_against_measurements": {"summary": "The works were compared with published values for 30 pairs. The 6 pairs of solid elements, whose values rest on estimated surface energies, were 0.27 J/m² off (root mean square), but the 24 of a metal on a carbide, nitride or boride, mostly measured as liquid drops and then raised by 28% (the median by which the solid metals' calculated surface energies exceed their liquids' measured surface tensions), were 1.3 J/m² too high on average, and their differences hardly beat predicting none (1.15 against 1.26 J/m²). The work functions of 41 faces, nearly all of elements, were 0.31 eV off, and 0.11 eV too low on average. Works between other compounds, and the distance, are unchecked. About a fifth of the library was added after this comparison: most of its magnets, ordered alloys and semimetals, every crystal of over 24 atoms, and those with Pr, Nd or a noble gas.", "properties": {"work of separation": {"bar": "missed, with an error in a change of 1.18 J/m², against a bar of 0.45 and 1.44 for predicting no change", "least_change_taken_as_resolved": "1.45 J/m²"}, "contact potential": {"bar": "missed, with an error in a change of 0.41 eV, against a bar of 0.30 and 0.82 for predicting no change", "least_change_taken_as_resolved": "0.45 eV"}}}, "warnings": ["Cr₂AlC is taken to have no magnetic order, and so has no spin here, whether or not r²SCAN would give it a moment.", "Nothing tests how far the two crystals would react in time, or whether this interface could be grown. Other faces, endings or oxygen contents can give very different values."], "caution": "Some of these results are doubtful; see the notes after them.", "substrate": {"formula": "Ba2Nb5O9", "space_group": "P4/mmm", "lattice_lengths_A": [4.168, 4.168, 12.203], "face": "(001)", "cells_in_the_ending": 1, "outer_planes_before_relaxing": "NbO₂, Nb₂O at 2.1 Å", "on_the_relaxed_bare_face": "each element's outermost atom lies at a depth of 0.0 Å for O, 0.1 Å for Nb and 6.1 Å for Ba", "bare_work_function_eV": 3.08}, "film": {"formula": "Cr2AlC", "space_group": "P6_3/mmc", "lattice_lengths_A": [2.824, 2.824, 12.603], "face": "(10-10)", "cells_in_the_ending": 1, "outer_planes_before_relaxing": "Al, Cr₂ at 0.8 Å, C₂ at 1.6 Å, Cr₂Al at 2.4 Å", "on_the_relaxed_bare_face": "each element's outermost atom lies at a depth of 0.0 Å for Al, 1.0 Å for Cr and 1.4 Å for C", "note": "The lattice lengths are the unstrained crystal's, and the bare levels the strained film's.", "bare_work_function_eV": 4.44}, "fit": "3 cells of Cr₂AlC(10-10) on 6 of Ba₂Nb₅O₉(001), with [1-210] along [100], in 104.2 Å² and 216 atoms; the film is strained by −0.8% and −1.6% in the plane and +1.4% along its normal", "values": {"work_of_separation_J_per_m2": 1.11, "shortest_distance_across_A": 1.81, "contact_potential_eV": 1.36}, "standard_errors": {}, "definitions": {"work_of_separation_J_per_m2": "The energy to part the interface into two relaxed slabs, with the film still strained.", "shortest_distance_across_A": "The shortest distance between an atom of the substrate and one of the film.", "contact_potential_eV": "The film's work function less the substrate's, on the bare faces that join."}, "search": ["the learned potential PET-MAD, with D3's dispersion, relaxed 32 placings of 2 pairs of endings, and has a work of separation of 1.29 J/m² for this one", "Ba₂Nb₅O₉ ends, before relaxing and in one cell of its face, in NbO₂, Nb₂O at 2.1 Å", "Cr₂AlC ends, before relaxing and in one cell of its face, in Al, Cr₂ at 0.8 Å, C₂ at 1.6 Å, Cr₂Al at 2.4 Å"], "other_endings": ["in the same DFT with Ba₂Nb₅O₉ ending in BaO, NbO₂ at 2.1 Å, which ranks 0.07 J/m² behind: contact potential +2.49 eV and work of separation 1.04 J/m², with a bare work function of 1.95 eV for Ba₂Nb₅O₉ and Al–O nearest across (its joined cell's furthest atom, of Al, moved 0.45 Å)"], "bonding": "shortest distance across 1.81 Å (Al–O, the film's atom first); contacts within 1.17 times their covalent radii and 0.7 Å of both atoms' shortest: Al–O 2.9 per nm² at 1.81–2.07 Å, Cr–Nb 5.8 per nm² at 2.38–2.68 Å, Cr–O 2.9 per nm² at 2.38–2.40 Å", "structure": {"cell_A": [[8.336, 0.0, 0.0], [0.0, 12.504, 0.0], [0.0, 0.0, 38.4]], "symbols": "Ba O Nb O O O Ba O O Nb Nb Nb O Nb O O Ba O Nb O O O Ba O O Nb Nb Nb O Nb O O Ba O Nb O O O Ba O O Nb Nb Nb O Nb O O Ba O Nb O O O Ba O O Nb Nb Nb O Nb O O Ba O Nb O O O Ba O O Nb Nb Nb O Nb O O Ba O Nb O O O Ba O O Nb Nb Nb O Nb O O Al Cr Cr C C Cr Cr Al Cr Cr Al C C Cr Cr Al Cr Cr Al C C Cr Cr Al Cr Cr Al C C Cr Cr Al Cr Cr Al C C Cr Cr Al Al Cr Cr C C Cr Cr Al Cr Cr Al C C Cr Cr Al Cr Cr Al C C Cr Cr Al Cr Cr Al C C Cr Cr Al Cr Cr Al C C Cr Cr Al Al Cr Cr C C Cr Cr Al Cr Cr Al C C Cr Cr Al Cr Cr Al C C Cr Cr Al Cr Cr Al C C Cr Cr Al Cr Cr Al C C Cr Cr Al", "substrate_atoms": 96, "positions_from_the_learned_potential_A": [[0.01, 12.5, 7.09], [2.08, 2.08, 6.96], [2.08, 2.08, 8.94], [8.34, 2.08, 8.92], [2.09, 12.5, 8.92], [2.08, 2.08, 10.91], [0.0, 12.5, 11.06], [0.01, 2.08, 12.97], [2.08, 0.01, 12.96], [2.09, 2.09, 13.11], [8.32, 2.08, 15.09], [2.09, 12.42, 15.1], [0.0, 12.5, 15.06], [2.09, 1.93, 17.4], [8.33, 1.99, 17.23], [2.09, 12.46, 17.19], [0.01, 4.17, 7.09], [2.08, 6.25, 6.96], [2.08, 6.25, 8.94], [8.34, 6.25, 8.92], [2.09, 4.16, 8.92], [2.08, 6.25, 10.91], [0.0, 4.17, 11.06], [0.01, 6.25, 12.97], [2.08, 4.17, 12.95], [2.09, 6.25, 13.11], [8.32, 6.25, 15.09], [2.09, 4.16, 15.08], [0.01, 4.17, 15.19], [2.09, 6.42, 17.41], [8.33, 6.35, 17.23], [2.09, 4.17, 17.21], [0.01, 8.33, 7.09], [2.08, 10.41, 6.96], [2.08, 10.42, 8.94], [8.34, 10.42, 8.92], [2.09, 8.33, 8.92], [2.08, 10.42, 10.91], [0.0, 8.34, 11.06], [0.0, 10.42, 12.94], [2.08, 8.33, 12.96], [2.09, 10.42, 13.08], [0.04, 10.42, 15.14], [2.09, 8.41, 15.1], [0.0, 8.33, 15.06], [2.09, 10.42, 17.12], [8.33, 10.42, 17.19], [2.09, 8.39, 17.19], [4.18, 12.5, 7.09], [6.25, 2.08, 6.96], [6.25, 2.08, 8.94], [4.17, 2.08, 8.92], [6.25, 12.5, 8.92], [6.25, 2.08, 10.91], [4.17, 12.5, 11.06], [4.16, 2.08, 12.97], [6.25, 0.0, 12.92], [6.25, 2.08, 13.09], [4.19, 2.08, 15.09], [6.26, 12.42, 15.06], [4.17, 0.0, 15.06], [6.26, 1.93, 17.19], [4.18, 1.98, 17.23], [6.26, 12.46, 17.12], [4.18, 4.17, 7.09], [6.25, 6.25, 6.96], [6.25, 6.25, 8.94], [4.17, 6.25, 8.92], [6.25, 4.16, 8.92], [6.25, 6.25, 10.91], [4.17, 4.17, 11.06], [4.16, 6.25, 12.96], [6.25, 4.17, 12.91], [6.25, 6.25, 13.1], [4.2, 6.25, 15.09], [6.25, 4.17, 15.03], [4.16, 4.17, 15.19], [6.26, 6.41, 17.19], [4.18, 6.34, 17.23], [6.25, 4.17, 17.02], [4.18, 8.33, 7.09], [6.25, 10.41, 6.96], [6.25, 10.42, 8.94], [4.17, 10.42, 8.92], [6.25, 8.33, 8.92], [6.25, 10.42, 10.91], [4.17, 8.34, 11.06], [4.17, 10.42, 12.94], [6.25, 8.33, 12.92], [6.25, 10.42, 13.06], [4.13, 10.42, 15.14], [6.25, 8.4, 15.06], [4.17, 8.33, 15.06], [6.26, 10.42, 17.09], [4.17, 10.42, 17.19], [6.25, 8.38, 17.12], [6.26, 10.43, 31.44], [7.65, 12.45, 30.52], [7.65, 8.4, 30.53], [6.26, 7.19, 30.07], [6.26, 1.15, 30.07], [7.65, 2.08, 29.11], [7.65, 6.27, 29.1], [7.65, 10.42, 29.07], [6.26, 0.02, 28.33], [6.26, 8.33, 28.33], [6.26, 4.17, 28.41], [7.65, 7.26, 27.5], [7.65, 1.09, 27.5], [0.7, 2.15, 26.66], [0.7, 6.2, 26.67], [0.7, 10.42, 26.68], [7.65, 12.49, 25.88], [7.65, 8.36, 25.88], [7.65, 4.17, 25.85], [6.25, 7.3, 25.07], [6.26, 1.05, 25.07], [7.64, 2.11, 24.24], [7.64, 6.24, 24.23], [7.64, 10.42, 24.24], [6.26, 12.45, 23.45], [6.26, 8.41, 23.45], [6.26, 4.17, 23.44], [7.63, 7.34, 22.62], [7.64, 1.01, 22.63], [0.69, 2.07, 21.81], [0.69, 6.28, 21.81], [0.65, 10.43, 21.72], [7.62, 0.06, 21.01], [7.61, 8.3, 21.01], [7.66, 4.17, 21.08], [6.26, 7.36, 19.99], [6.26, 0.98, 19.99], [7.73, 2.08, 19.39], [7.73, 6.26, 19.4], [6.26, 4.17, 18.82], [0.7, 10.43, 31.44], [2.09, 12.45, 30.52], [2.09, 8.4, 30.53], [0.7, 7.19, 30.07], [0.7, 1.15, 30.07], [2.09, 2.08, 29.11], [2.09, 6.27, 29.1], [2.09, 10.42, 29.07], [0.7, 0.02, 28.33], [0.7, 8.33, 28.33], [0.7, 4.17, 28.41], [2.09, 7.26, 27.5], [2.09, 1.09, 27.5], [3.48, 2.15, 26.66], [3.48, 6.2, 26.67], [3.48, 10.42, 26.68], [2.09, 12.49, 25.88], [2.09, 8.36, 25.88], [2.09, 4.17, 25.85], [0.7, 7.3, 25.07], [0.7, 1.05, 25.07], [2.09, 2.11, 24.23], [2.09, 6.24, 24.23], [2.09, 10.42, 24.24], [0.69, 12.45, 23.47], [0.69, 8.4, 23.47], [0.69, 4.17, 23.47], [2.09, 7.36, 22.62], [2.09, 0.99, 22.63], [3.49, 2.07, 21.81], [3.49, 6.28, 21.81], [3.52, 10.43, 21.72], [2.09, 12.46, 21.05], [2.09, 8.39, 21.04], [2.09, 4.17, 21.19], [0.7, 7.47, 20.07], [0.7, 0.87, 20.07], [2.09, 2.1, 19.73], [2.09, 6.24, 19.73], [0.82, 4.17, 18.83], [3.48, 10.43, 31.44], [4.87, 12.45, 30.52], [4.87, 8.4, 30.53], [3.48, 7.19, 30.07], [3.48, 1.15, 30.07], [4.87, 2.08, 29.11], [4.87, 6.27, 29.1], [4.87, 10.42, 29.07], [3.48, 0.02, 28.33], [3.48, 8.33, 28.33], [3.48, 4.17, 28.41], [4.87, 7.26, 27.5], [4.87, 1.09, 27.5], [6.26, 2.15, 26.66], [6.26, 6.2, 26.67], [6.26, 10.42, 26.68], [4.87, 12.49, 25.88], [4.87, 8.36, 25.88], [4.87, 4.17, 25.85], [3.48, 7.3, 25.07], [3.48, 1.05, 25.07], [4.87, 2.11, 24.24], [4.87, 6.24, 24.23], [4.87, 10.42, 24.24], [3.49, 12.45, 23.47], [3.49, 8.41, 23.47], [3.49, 4.17, 23.47], [4.88, 7.34, 22.62], [4.88, 1.01, 22.63], [6.26, 2.08, 21.77], [6.26, 6.26, 21.77], [6.26, 10.43, 21.55], [4.9, 0.06, 21.01], [4.9, 8.3, 21.01], [4.86, 4.17, 21.08], [3.48, 7.47, 20.07], [3.48, 0.87, 20.07], [4.79, 2.08, 19.39], [4.78, 6.26, 19.4], [3.36, 4.17, 18.83]], "relaxed_positions_A": [[0.01, 12.5, 7.09], [2.08, 2.08, 6.96], [2.08, 2.08, 8.94], [8.34, 2.08, 8.92], [2.09, 12.5, 8.92], [2.08, 2.08, 10.91], [0.0, 12.5, 11.06], [0.0, 2.08, 12.95], [2.08, 0.01, 12.93], [2.08, 2.09, 13.1], [8.33, 2.08, 15.08], [2.08, 12.46, 15.05], [0.0, 12.5, 15.05], [2.08, 1.91, 17.39], [8.34, 1.98, 17.18], [2.08, 12.46, 17.15], [0.01, 4.17, 7.09], [2.08, 6.25, 6.96], [2.08, 6.25, 8.94], [8.34, 6.25, 8.92], [2.09, 4.16, 8.92], [2.08, 6.25, 10.91], [0.0, 4.17, 11.06], [0.0, 6.25, 12.95], [2.08, 4.17, 12.94], [2.08, 6.24, 13.1], [8.33, 6.26, 15.08], [2.08, 4.17, 15.05], [0.01, 4.17, 15.14], [2.08, 6.43, 17.37], [8.34, 6.35, 17.18], [2.08, 4.16, 17.16], [0.01, 8.33, 7.09], [2.08, 10.41, 6.96], [2.08, 10.42, 8.94], [8.34, 10.42, 8.92], [2.09, 8.33, 8.92], [2.08, 10.42, 10.91], [0.0, 8.34, 11.06], [0.0, 10.42, 12.96], [2.08, 8.32, 12.93], [2.08, 10.42, 13.07], [0.01, 10.42, 15.12], [2.08, 8.37, 15.05], [0.0, 8.34, 15.05], [2.08, 10.42, 17.13], [8.33, 10.42, 17.16], [2.08, 8.38, 17.15], [4.18, 12.5, 7.09], [6.25, 2.08, 6.96], [6.25, 2.08, 8.94], [4.17, 2.08, 8.92], [6.25, 12.5, 8.92], [6.25, 2.08, 10.91], [4.17, 12.5, 11.06], [4.17, 2.08, 12.95], [6.25, 0.0, 12.93], [6.25, 2.09, 13.09], [4.17, 2.08, 15.07], [6.25, 12.47, 15.05], [4.17, -0.0, 15.05], [6.25, 1.92, 17.24], [4.16, 1.98, 17.17], [6.25, 12.45, 17.12], [4.18, 4.17, 7.09], [6.25, 6.25, 6.96], [6.25, 6.25, 8.94], [4.17, 6.25, 8.92], [6.25, 4.16, 8.92], [6.25, 6.25, 10.91], [4.17, 4.17, 11.06], [4.17, 6.25, 12.95], [6.25, 4.17, 12.92], [6.25, 6.24, 13.09], [4.17, 6.26, 15.08], [6.25, 4.16, 15.04], [4.16, 4.17, 15.14], [6.25, 6.42, 17.24], [4.16, 6.35, 17.17], [6.25, 4.17, 17.03], [4.18, 8.33, 7.09], [6.25, 10.41, 6.96], [6.25, 10.42, 8.94], [4.17, 10.42, 8.92], [6.25, 8.33, 8.92], [6.25, 10.42, 10.91], [4.17, 8.34, 11.06], [4.16, 10.42, 12.96], [6.25, 8.33, 12.93], [6.25, 10.42, 13.07], [4.16, 10.42, 15.12], [6.25, 8.37, 15.05], [4.17, 8.34, 15.05], [6.25, 10.42, 17.11], [4.17, 10.42, 17.16], [6.25, 8.38, 17.12], [6.26, 10.42, 31.52], [7.65, 12.44, 30.6], [7.65, 8.4, 30.61], [6.26, 7.19, 30.15], [6.26, 1.15, 30.15], [7.65, 2.08, 29.18], [7.65, 6.26, 29.18], [7.65, 10.42, 29.14], [6.26, 0.01, 28.41], [6.26, 8.33, 28.41], [6.26, 4.17, 28.49], [7.65, 7.25, 27.58], [7.65, 1.08, 27.58], [0.7, 2.14, 26.74], [0.7, 6.2, 26.75], [0.7, 10.42, 26.76], [7.65, 12.48, 25.96], [7.65, 8.36, 25.96], [7.65, 4.17, 25.93], [6.26, 7.29, 25.15], [6.26, 1.04, 25.15], [7.64, 2.09, 24.3], [7.64, 6.24, 24.3], [7.64, 10.42, 24.3], [6.26, 12.46, 23.52], [6.26, 8.38, 23.52], [6.26, 4.17, 23.5], [7.63, 7.33, 22.66], [7.63, 1.0, 22.66], [0.69, 2.08, 21.9], [0.69, 6.26, 21.9], [0.66, 10.42, 21.73], [7.62, 0.03, 21.04], [7.62, 8.3, 21.04], [7.69, 4.17, 21.11], [6.26, 7.35, 20.02], [6.26, 0.99, 20.02], [7.72, 2.11, 19.47], [7.72, 6.22, 19.47], [6.26, 4.17, 18.84], [0.7, 10.42, 31.52], [2.09, 12.44, 30.6], [2.09, 8.4, 30.61], [0.7, 7.19, 30.15], [0.7, 1.15, 30.15], [2.09, 2.08, 29.18], [2.09, 6.26, 29.18], [2.09, 10.42, 29.14], [0.7, 0.01, 28.41], [0.7, 8.33, 28.41], [0.7, 4.17, 28.49], [2.09, 7.25, 27.58], [2.09, 1.08, 27.58], [3.48, 2.14, 26.74], [3.48, 6.2, 26.75], [3.48, 10.42, 26.76], [2.09, 12.48, 25.96], [2.09, 8.36, 25.96], [2.09, 4.17, 25.93], [0.7, 7.29, 25.15], [0.7, 1.04, 25.15], [2.09, 2.09, 24.31], [2.09, 6.24, 24.31], [2.09, 10.42, 24.29], [0.69, 12.46, 23.54], [0.69, 8.39, 23.54], [0.68, 4.17, 23.53], [2.09, 7.36, 22.68], [2.09, 0.98, 22.68], [3.48, 2.08, 21.9], [3.48, 6.26, 21.9], [3.52, 10.42, 21.73], [2.09, 12.47, 21.09], [2.09, 8.37, 21.09], [2.09, 4.17, 21.24], [0.71, 7.44, 20.13], [0.71, 0.89, 20.13], [2.09, 2.14, 19.76], [2.09, 6.2, 19.76], [0.82, 4.17, 18.79], [3.48, 10.42, 31.52], [4.87, 12.44, 30.6], [4.87, 8.4, 30.61], [3.48, 7.19, 30.15], [3.48, 1.15, 30.15], [4.87, 2.08, 29.18], [4.87, 6.26, 29.18], [4.87, 10.42, 29.14], [3.48, 0.01, 28.41], [3.48, 8.33, 28.41], [3.48, 4.17, 28.49], [4.87, 7.25, 27.58], [4.87, 1.08, 27.58], [6.26, 2.14, 26.74], [6.26, 6.2, 26.75], [6.26, 10.42, 26.76], [4.87, 12.48, 25.96], [4.87, 8.36, 25.96], [4.87, 4.17, 25.93], [3.48, 7.29, 25.15], [3.48, 1.04, 25.15], [4.87, 2.09, 24.3], [4.87, 6.24, 24.3], [4.87, 10.42, 24.3], [3.49, 12.45, 23.54], [3.49, 8.39, 23.54], [3.49, 4.17, 23.53], [4.88, 7.33, 22.66], [4.88, 1.0, 22.66], [6.26, 2.1, 21.85], [6.26, 6.24, 21.85], [6.26, 10.42, 21.68], [4.89, 0.03, 21.04], [4.89, 8.3, 21.04], [4.83, 4.17, 21.11], [3.47, 7.44, 20.13], [3.47, 0.89, 20.13], [4.79, 2.11, 19.48], [4.79, 6.22, 19.48], [3.36, 4.17, 18.79]], "largest_force_eV_per_A": 0.086}, "notes_on_the_results": {"warnings": ["Relaxation hadn't settled in the joined cell (0.09 eV/Å)."]}, "run_times": ["structure search with the learned potential PET-MAD and D3 (216 atoms): 381 s on 16 vCPUs (Intel Xeon).", "r²SCAN+rVV10 relaxation of a slab in our DFT code, 5 runs (96 to 216 atoms): 244 to 6,728 s each on 16 vCPUs (Intel Xeon).", "r²SCAN+rVV10 single point of a slab in our DFT code (216 atoms): 953 s on 60 vCPUs (AMD EPYC).", "r²SCAN+rVV10 single point of a slab in our DFT code, 2 runs (96 atoms): 463 to 632 s each on 16 vCPUs (Intel Xeon).", "r²SCAN+rVV10 relaxation of a slab in our DFT code, 2 runs (120 to 216 atoms): 131 to 953 s each on 16 vCPUs (Intel Xeon).", "r²SCAN+rVV10 single point of a slab in our DFT code (120 atoms): 149 s on 16 vCPUs (Intel Xeon).", "r²SCAN+rVV10 single point of a slab in our DFT code (216 atoms): 258 s on 60 vCPUs (AMD EPYC)."]}